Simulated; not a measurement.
{"step": "Al(C2H5)3I* → Al(C2H5)2I* + C2H5*", "face": "Al₃Ti(110)", "about": "Part of a network of reactions for the thermal atomic layer deposition of Al3Ti on itself. The slab was cut from the crystal at rev-vdW-DF2's lattice (a = 3.833, c = 8.610 Å), and is 8.1 Å thick, with its lowest 57% of atoms held and Al outermost. In rev-vdW-DF2 it had the lowest surface energy of 23 endings of 9 low-index faces that aren't polar, each in its smallest cell, at chemical potentials midway between those of the film's equilibria with its two neighbouring solids. In rev-vdW-DF2's tests of this slab with Cl, CO and an adatom, a finer k-mesh than the energies' moved an energy of adsorption by up to 0.03 eV (1.9%), a wider cell (where the site was the same) by 0.007 eV (0.5%), and more held layers by 0.07 eV (4.5%), where the percentages are of those energies' mean size.", "method": "Plane-wave PAW DFT in our DFT code. rev-vdW-DF2 made the structures and vibrations, from starts that learned potentials proposed, and r²SCAN+rVV10, optB88-vdW and RPBE are single points on those structures. optB88-vdW is close kin to rev-vdW-DF2, so their agreement shows little, and RPBE has no dispersion, so it binds large fragments too weakly. A star marks what is adsorbed. Each fragment is alone in its cell on a clean face, where a film that grows is crowded and rough. Energies are electronic, with no zero-point energy unless they say so. The slab is Al66Ti18, with its lowest 48 atoms held, in a cell of 1.40 nm² by 27.5 Å, with a dipole correction. Its k-mesh is 2×2 shifted for structures and 3×3 shifted for energies, which are extrapolated from a Gaussian smearing of 0.2 eV. Each energy had a search for lower electronic states. rev-vdW-DF2's also tested for a magnet, and the other methods have spin only where it found one. Wavenumbers are with the slab held still, so by the reduced mass the stretch of a bond to one of its atoms is too low, by up to about half where that atom is much the lighter. Reactants and products are each at their lowest found, and apart, from runs that aren't among those timed here. Atoms count as bonded within 1.22 times the sum of their covalent radii plus 0.1 Å, and hollows of different stacking aren't told apart.", "search": "The learned potential PET-MAD began 18 scans and 40 guesses with the bonds half made, and refined the lowest, which it also tried at 24 other places. Another learned potential climbed from 32 copies of the lowest tops. DFT tried 3 of the lowest paths, and a lower one may exist. Moves between sites and conformers are taken to be faster than the step. One calculator jumped between all these structures, which is the likely cause of any warning on its trajectory's energy.", "known_errors": ["Against 15 barriers of small molecules on Ru, Rh, Ir and NiAl, derived from measurements (three are those of functionals that match molecular beams, one of them RPBE), the mean absolute error was 0.41 eV (46% of the mean size) in rev-vdW-DF2, 0.50 (55%) in r²SCAN+rVV10, 0.35 (39%) in optB88-vdW and 0.16 (18%) in RPBE. On average rev-vdW-DF2 put the 7 from the gas 0.56 eV (77%) too low, the 5 splittings on the surface 0.29 eV (31%) too low and the 3 recombinations 0.28 eV (22%) too high. In rev-vdW-DF2, 29 differences between them of over 0.2 eV (0.87 on average) were 58% off, and 86% had the right sign. So rev-vdW-DF2 missed our pass mark (0.2 eV and 25%, with differences under 50% off and 85% right in sign). RPBE met it. Trends between faces are barely tested. No measured case had a halogen, a precursor or a large ligand, or was on Mo or a silicide.", "In all 26 whole reactions that were checked against tabulated enthalpies (of metal halides, carbonyls and RuO₄), all four methods put the way from the gaseous precursor to the film too far uphill, by a mean 1.6 to 1.9 eV a molecule (47% to 57% of the mean size). Their spread doesn't show this error, and how it's shared among the steps is unknown.", "A random 162 steps were searched again on PET-MAD alone, about three times as hard and from another seed. In rev-vdW-DF2 its top was over 0.1 eV lower (about 14% of a typical barrier) in 24, and that much higher in 11. Only 10 of the lower ones were converged saddles that lead to the products, and those were at most 0.5 eV lower.", "As a test of the program alone, VASP made r²SCAN+rVV10 single points on the same structures for 1099 steps of smaller fragments without spin. Its barriers differed from our DFT code's by a mean 0.004 eV (0.6% of their mean size), and by at most 0.03."], "outcome": "The top is a saddle that was converged on DFT's forces, with a negative curvature along its mode. DFT relaxations from its two sides gave the structures before and after it. Those could stop at 0.05 eV/Å, so either may be a shelf and no true minimum. The saddle's mode hardly changes the reacting Al–C distance, so it's mainly another motion, such as a turn, a slide or an approach to the slab.", "top_above_the_reactants_eV": {"rev-vdW-DF2": 0.35, "r²SCAN+rVV10": 0.46, "optB88-vdW": 0.33, "RPBE": 0.37, "range": "0.13 eV, 34% of their mean size (0.13 eV without RPBE)"}, "reaction_energy_eV": {"rev-vdW-DF2": -0.31, "r²SCAN+rVV10": -0.26, "optB88-vdW": -0.22, "RPBE": -0.26, "range": "0.09 eV, 34% of their mean size (0.09 eV without RPBE)", "signs": "agree"}, "rates": {"about": "By transition-state theory, at kT/h over the highest in free energy of the top and the two sides, with no tunnelling, diffusion or count of equivalent paths. Where two fragments meet, a constant is per site, and is to be multiplied by both coverages. The adsorbate's atoms vibrate harmonically on a rigid slab, with imaginary modes and those under 50 cm⁻¹ raised to that, which understates the entropy of what is loosely bound.", "°C": [200, 300, 400], "forward": {"rev-vdW-DF2_zero_point_change_to_the_top_eV": -0.03, "rev-vdW-DF2_prefactor_over_the_top_at_300_°C_per_s": "1.2e+13", "log10_rate_constant_per_s": {"rev-vdW-DF2": [9.5, 10.2, 10.6], "r²SCAN+rVV10": [8.4, 9.2, 9.8], "optB88-vdW": [9.8, 10.4, 10.8], "RPBE": [9.4, 10.0, 10.5], "range": [1.4, 1.2, 1.0], "range_without_RPBE": [1.4, 1.2, 1.0]}}, "backward": {"rev-vdW-DF2_zero_point_change_to_the_top_eV": 0.01, "rev-vdW-DF2_prefactor_over_the_top_at_300_°C_per_s": "5.2e+12", "log10_rate_constant_per_s": {"rev-vdW-DF2": [5.5, 6.8, 7.7], "r²SCAN+rVV10": [4.9, 6.2, 7.2], "optB88-vdW": [6.8, 7.8, 8.6], "RPBE": [5.9, 7.1, 7.9], "range": [1.9, 1.6, 1.4], "range_without_RPBE": [1.9, 1.6, 1.4]}}}, "in_rev-vdW-DF2": {"apart": {"Al(C2H5)3I*": "C to 1 Al; I to 1 Al", "Al(C2H5)2I*": "Al to 4 Al and 1 Ti; I to 1 Al", "C2H5*": "C to 1 Al"}, "along_the_path": {"before": {"eV_against_the_top_on_the_structures_mesh": -0.31, "parting_Al1–C2_Å": 2.25, "bonded": "C to 1 Al; I to 1 Al"}, "top": {"eV_against_the_top_on_the_structures_mesh": 0.0, "parting_Al1–C2_Å": 3.19, "bonded": "C to 1 Al; I to 1 Al"}, "after": {"eV_against_the_top_on_the_structures_mesh": -0.4, "parting_Al1–C2_Å": 4.11, "bonded": "Al to 2 Al; C to 1 Al; I to 1 Al"}}, "at_the_top": {"bonds_to_the_slab_Å": {"C2–Al(s)": [2.03], "I23–Al(s)": [2.94]}, "own_bonds_Å": {"C2–C5": 1.53, "Al1–C9": 1.97, "C9–C12": 1.53, "Al1–C16": 1.97, "C16–C19": 1.53, "Al1–I23": 2.65}, "bader_charge_e": -0.85, "bader_charges_e": {"Al1": 2.06, "C2": -0.6, "C5": 0.03, "C9": -0.67, "C12": 0.03, "C16": -0.67, "C19": 0.03, "I23": -0.74}, "work_function_eV": {"clean": 4.3, "with_it": 4.03}, "largest_move_of_a_slab_atom_Å": 0.24, "wavenumbers_cm-1": "38i 6 25 33 41 48 56 65 70 76 83 114 119 133 205 211 217 223 243 256 258 444 526 584 601 621 631 869 898 902 918 926 943 993 996 1003 1094 1171 1174 1196 1213 1218 1350 1358 1360 1372 1385 1388 1431 1436 1438 1441 1450 1452 2796 2887 2897 2904 2908 2910 2943 2945 2948 2953 2965 2966 2979 2979 2979", "structure_Å": "Al1 0.00 0.00 3.65; C2 -2.86 0.10 2.25; H3 -1.98 -0.57 2.41; H4 -2.53 1.13 2.47; C5 -4.02 -0.32 3.15; H6 -4.88 0.35 3.01; H7 -3.76 -0.28 4.23; H8 -4.35 -1.34 2.93; C9 -0.56 -1.75 4.36; H10 -1.58 -1.62 4.78; H11 0.10 -1.93 5.23; C12 -0.52 -2.96 3.42; H13 -0.79 -3.89 3.93; H14 0.49 -3.10 2.99; H15 -1.22 -2.83 2.57; C16 -0.41 1.79 4.35; H17 -1.47 1.81 4.65; H18 0.17 1.84 5.29; C19 -0.07 3.01 3.47; H20 -0.69 3.01 2.56; H21 -0.26 3.96 4.00; H22 0.98 3.00 3.16; I23 2.57 -0.09 3.00; Al(s) -3.06 0.02 0.24; Al(s) 2.39 0.03 0.07"}}, "run_times": ["a search for a fragment's poses with the learned potential PET-MAD (107 atoms): 923 s on 16 vCPUs (Intel Xeon).", "a search for a step's saddles with the learned potential PET-MAD (107 atoms): 2,570 s on 16 vCPUs (Intel Xeon).", "rev-vdW-DF2 search for a saddle and its ends in our DFT code, with the learned potential PET-MAD choosing the steps (107 atoms): 2,057 s on 16 vCPUs (AMD EPYC).", "rev-vdW-DF2 relaxation of a slab in our DFT code (84 atoms): 22 s on 16 vCPUs (AMD EPYC).", "rev-vdW-DF2 single point on a slab in our DFT code, with a search for lower electronic states, 3 runs (84 to 107 atoms): 15 to 414 s each on 16 vCPUs (AMD EPYC).", "r²SCAN+rVV10 single point on a slab in our DFT code, with a search for lower electronic states, 2 runs (84 to 107 atoms): 85 to 153 s each on 16 vCPUs (AMD EPYC).", "optB88-vdW single point on a slab in our DFT code, with a search for lower electronic states, 2 runs (84 to 107 atoms): 29 to 195 s each on 16 vCPUs (AMD EPYC, Intel Xeon).", "RPBE single point on a slab in our DFT code, with a search for lower electronic states, 2 runs (84 to 107 atoms): 21 to 55 s each on 16 vCPUs (AMD EPYC).", "searches for saddles and their ends with a learned potential, and not DFT (107 atoms): 26 s on one shared H100.", "rev-vdW-DF2 force constants of an adsorbate by finite differences in our DFT code, 4 runs (107 atoms): 482 to 1,765 s each on 16 vCPUs (AMD EPYC, Intel Xeon)."]}